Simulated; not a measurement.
{"formula": "BaCa3F8", "space_group": "Pm-3m", "property": "spin–orbit splittings at the band edges", "method": {"name": "r²SCAN with spin–orbit coupling", "program": "dft", "known_error": "In our tests on 11 semiconductors with no atom heavier than tellurium, r²SCAN's split-off energies were typically 5% under the measured ones (in Carrier and Wei, arXiv:cond-mat/0403409), while its gaps are usually too narrow, and its spin splittings have had only one test against measurement (Sakano et al., arXiv:1205.3005)."}, "notes": ["The bands, and so the gap, were made self-consistent with spin–orbit coupling, with no atom moved.", "The crystal has an inversion, which with time reversal keeps every level twofold, so no band's spins are split.", "The remaining notes are on the crystal's structure and ground state.", "The gap of a halide in r²SCAN is typically 25 to 35% too narrow, by our tests."], "structure": {"cell": {"a": 5.643}, "sites": [["Ba", "1a", 0, 0, 0], ["Ca", "3c", 0, 0.5, 0.5], ["F", "8g", 0.2632, 0.2632, 0.2632]], "relaxed_in": "r²SCAN", "starting_structure": "a calculated one from the Alexandria database"}, "values": {"r²SCAN_gap_without_the_coupling_eV": 7.18, "r²SCAN_gap_with_the_coupling_eV": 7.16, "valence_top_at": "M", "conduction_bottom_at": "Γ", "valence_spin_splitting_meV": 0, "valence_spin_splitting_coefficient_α_eV_Å": 0, "conduction_spin_splitting_meV": 0, "conduction_spin_splitting_coefficient_α_eV_Å": 0}, "ground_state": {"method": "r²SCAN", "program": "dft", "energy_above_hull_meV_per_atom": 57, "magnetic_order": "none"}, "notes_on_the_results": {"notes": ["Without the coupling, neither edge is a threefold level that lies clear of the other bands, so no split-off energy is given."]}, "run_times": {"this_property": ["r²SCAN+SOC single point with band energies (12 atoms, 54 k-points, with a search for the band edges over many further k-points): 8 s on 16 vCPUs (AMD EPYC)."]}}